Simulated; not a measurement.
{"formula": "Ca4Zn2In", "space_group": "R-3m", "property": "plasma frequency and Fermi velocity", "method": {"name": "r²SCAN", "program": "The DFT code and BoltzTraP2 26.3.1", "known_error": "In our tests on 28 metals, its plasma frequencies missed the measured ones by 13% in the median and were mostly too high, most of all in the magnets Fe and FeSn, at 1.7 and 2.6 times the measured."}, "notes": ["BoltzTraP2 interpolated the bands from 826 irreducible k-points. The sums over the Fermi surface are at 300 K, without spin–orbit coupling. The plasma frequency is Drude's, unscreened. All electrons are taken to have one mean free path λ, which isn't calculated. Correlations that make electrons heavier are left out."], "values": {"plasma_frequency_eV": 3.2, "rms_fermi_velocity_1e5_m_per_s": 3.96, "resistivity_times_mean_free_path_1e-16_ohm_m2": 21.9, "lowest_plasma_frequency_eV": 3.09, "highest_plasma_frequency_eV": 3.4, "resistivity_times_mean_free_path_along_best_axis_1e-16_ohm_m2": 21.8, "resistivity_times_mean_free_path_along_worst_axis_1e-16_ohm_m2": 22.0}, "structure": {"cell": {"a": 5.233, "c": 25.562}, "sites": [["Ca", "6c", 0, 0, 0.1275], ["Ca", "6c", 0, 0, 0.3796], ["Zn", "6c", 0, 0, 0.2529], ["In", "3a", 0, 0, 0]], "relaxed_in": "r²SCAN", "starting_structure": "a calculated one from the Alexandria database"}, "ground_state": {"method": "r²SCAN", "program": "dft", "energy_above_hull_meV_per_atom": 94, "magnetic_order": "none"}, "notes_on_the_results": {"notes": ["The plasma frequency is 3.09 eV in the ab plane and 3.40 along c, with a root mean square of 3.20. On their own k-mesh, these sums have 0.72 states per eV and atom at the Fermi level.", "The resistivity times λ is 22.0 × 10⁻¹⁶ Ω m² in the ab plane and 21.8 along c, with a harmonic mean of 21.9."]}, "run_times": {"this_property": ["r²SCAN single point with band energies (7 atoms, 256 k-points, bands at 48 k-points): 14 s on 4 vCPUs (AMD EPYC).", "r²SCAN single point with band energies, 6 runs (7 atoms, 256 k-points): from 8 s (bands at 320 k-points) to 13 s (bands at 826 k-points) on 16 vCPUs (AMD EPYC), summing to 61 s.", "BoltzTraP2, band interpolation and Boltzmann transport, 4 runs (7 atoms, 4 bands): from 4 s (48 irreducible k-points) to 7 s (826 irreducible k-points) on 4 vCPUs (AMD EPYC), summing to 20 s.", "Together these used 19 vCPU-minutes."]}}